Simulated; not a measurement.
{"formula": "MgPdPt2", "space_group": "P4/mmm", "property": "plasma frequency and Fermi velocity", "method": {"name": "r²SCAN", "program": "The DFT code and BoltzTraP2 26.3.1", "known_error": "In our tests on 28 metals, its plasma frequencies missed the measured ones by 13% in the median and were mostly too high, most of all in the magnets Fe and FeSn, at 1.7 and 2.6 times the measured."}, "notes": ["BoltzTraP2 interpolated the bands from 294 irreducible k-points. The sums over the Fermi surface are at 300 K, without spin–orbit coupling. The plasma frequency is Drude's, unscreened. All electrons are taken to have one mean free path λ, which isn't calculated. Correlations that make electrons heavier are left out."], "values": {"plasma_frequency_eV": 6.14, "rms_fermi_velocity_1e5_m_per_s": 4.69, "resistivity_times_mean_free_path_1e-16_ohm_m2": 6.67, "lowest_plasma_frequency_eV": 5.87, "highest_plasma_frequency_eV": 6.27, "resistivity_times_mean_free_path_along_best_axis_1e-16_ohm_m2": 6.66, "resistivity_times_mean_free_path_along_worst_axis_1e-16_ohm_m2": 6.68}, "structure": {"cell": {"a": 3.918, "c": 3.953}, "sites": [["Mg", "1a", 0, 0, 0], ["Pd", "1c", 0.5, 0.5, 0], ["Pt", "2e", 0, 0.5, 0.5]], "relaxed_in": "r²SCAN", "starting_structure": "a calculated one from the Open Quantum Materials Database"}, "ground_state": {"method": "r²SCAN", "program": "dft", "energy_above_hull_meV_per_atom": 3, "magnetic_order": "none"}, "notes_on_the_results": {"notes": ["The plasma frequency is 6.27 eV in the ab plane and 5.87 along c, with a root mean square of 6.14. On their own k-mesh, these sums have 1.00 states per eV and atom at the Fermi level.", "The resistivity times λ is 6.66 × 10⁻¹⁶ Ω m² in the ab plane and 6.68 along c, with a harmonic mean of 6.67."]}, "run_times": {"this_property": ["r²SCAN single point with band energies, 3 runs (4 atoms, 686 k-points): from 10 s (bands at 128 k-points) to 16 s (bands at 294 k-points) on 4 vCPUs (AMD EPYC), summing to 40 s.", "BoltzTraP2, band interpolation and Boltzmann transport, 2 runs (4 atoms, 7 bands): 13 s (128 irreducible k-points) and 15 s (294 irreducible k-points) on 4 vCPUs (AMD EPYC).", "Together these used 4.5 vCPU-minutes."]}}